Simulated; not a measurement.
{"series": "A molecule breaks one of a surface atom's bonds (the proton's relay: none; the surface: Si(111), with one OH on each top Si atom; the site: 1; the bond: to *Si (a back bond); the atom's end groups: (OH); the atom's bonds to the solid: 3)", "what_changes": "the etchant", "about": "These values are gathered from the members' own records, and the series may have further members that aren't given here. A pair of members is compared in the methods that have both. The methods disagree on it if two put it in opposite orders, each by more than any stated margin, and it's otherwise too close to tell if one is within that margin. Signs are counted likewise. A percentage is null where the mean size is within the margin. Agreement between methods doesn't show that they're right.", "quantities": [{"quantity": "the barrier from the lowest earlier minimum on the surface to the saddle, in eV", "methods_and_checks": [{"for": ["HBr"], "about": "Plane-wave PAW DFT on slabs in VASP 6.6.1, with no zero-point terms. A learned potential proposed the structures, r²SCAN+rVV10 converged them, and any other method is a single point on those. Where 17 saddles from the same search were set against experiments, mostly for small molecules on silicon and metals, r²SCAN+rVV10's energy from the gas was off by 0.38 eV on average (70% of their mean size), and too low in 16. Against seven measured activation energies of eliminations from silanes, halodisilanes and germanes in the gas, r²SCAN+rVV10 with zero-point terms was off by 0.18 eV on average (8%), and missed our mark on the changes between like reactions (0.28 eV off, or about 100% of their mean size). On those molecules ωB97M-V (7%) and CCSD(T) (5%) met our marks. The highest step of one atom's removal didn't predict the measured activation energies of eight whole etches of Si and SiO₂, and missed our mark. Three of those, all by halogens or their atoms, had a stage for which no path to a stable product was found, and the other five were off by 0.8 eV on average (about 80%). These checks, and any counts of repeated searches, are from calculations in our DFT code, another code. The quickest 26 of 28 steps that were searched afresh in both codes had the same sort of outcome, though in one a search found only a part of the path. Their r²SCAN+rVV10 barriers and other energies differed by a mean 0.018 eV (under 2%), and by at most 0.05 eV but for two reaction energies (0.13 and 0.28 eV), whose searches probably found different products. The other 2 weren't compared. RPBE has no dispersion term, so can put a state that dispersion binds, as it does a large adsorbed molecule, far too high. The methods' agreement is therefore also counted without it."}, {"for": ["HCl", "HF", "H₂O"], "about": "Plane-wave PAW DFT on slabs in VASP 6.6.1, with no zero-point terms. A learned potential proposed the structures, r²SCAN+rVV10 converged them, and any other method is a single point on those. Where 17 saddles from the same search were set against experiments, mostly for small molecules on silicon and metals, r²SCAN+rVV10's energy from the gas was off by 0.38 eV on average (70% of their mean size), and too low in 16. Against seven measured activation energies of eliminations from silanes, halodisilanes and germanes in the gas, r²SCAN+rVV10 with zero-point terms was off by 0.18 eV on average (8%), and missed our mark on the changes between like reactions (0.28 eV off, or about 100% of their mean size). On those molecules ωB97M-V (7%) and CCSD(T) (5%) met our marks. The highest step of one atom's removal didn't predict the measured activation energies of eight whole etches of Si and SiO₂, and missed our mark. Three of those, all by halogens or their atoms, had a stage for which no path to a stable product was found, and the other five were off by 0.8 eV on average (about 80%). These checks, and any counts of repeated searches, are from calculations in our DFT code, another code. The quickest 26 of 28 steps that were searched afresh in both codes had the same sort of outcome, though in one a search found only a part of the path. Their r²SCAN+rVV10 barriers and other energies differed by a mean 0.018 eV (under 2%), and by at most 0.05 eV but for two reaction energies (0.13 and 0.28 eV), whose searches probably found different products. The other 2 weren't compared. RPBE has no dispersion term, so can put a state that dispersion binds, as it does a large adsorbed molecule, far too high. The methods' agreement is therefore also counted without it. A value “on a cluster” is a hybrid's on the slab, corrected to the named method on a cluster that is cut from it, and so isn't independent of that hybrid's."}], "members": [{"member": "HBr", "note": "No path was found."}, {"member": "HCl", "note": "Its own record lists a doubt. Its path starts with one bond already parted, for which no saddle was located. In its adsorbed state a proton is shared or has passed to a base.", "r²SCAN+rVV10": 1.44, "CCSD(T) on a cluster": 1.68, "HSE06-D3(BJ)": 1.62, "rev-vdW-DF2": 1.39, "RPBE": 1.64, "ωB97M-V on a cluster": 1.71}, {"member": "HF", "note": "Its own record lists a doubt.", "r²SCAN+rVV10": 1.77, "CCSD(T) on a cluster": 2.13, "HSE06-D3(BJ)": 1.99, "rev-vdW-DF2": 1.69, "RPBE": 1.86, "ωB97M-V on a cluster": 2.03}, {"member": "H₂O", "note": "Its own record lists a doubt.", "r²SCAN+rVV10": 1.89, "CCSD(T) on a cluster": 2.12, "HSE06-D3(BJ)": 2.02, "rev-vdW-DF2": 1.86, "RPBE": 2.2, "ωB97M-V on a cluster": 1.98}], "agreement": {"margin": 0.03, "all methods but CCSD(T) on a cluster and RPBE and ωB97M-V on a cluster": {"on_each_member's_sign": {"agree": 3, "disagree": 0}, "on_each_pair's_order": {"agree": 2, "disagree": 0, "too_close_to_tell": 1}}, "all methods": {"on_each_member's_sign": {"agree": 3, "disagree": 0}, "on_each_pair's_order": {"agree": 2, "disagree": 1}}, "HSE06-D3(BJ) against r²SCAN+rVV10": {"on_each_member's_sign": {"agree": 3, "disagree": 0}, "on_each_pair's_order": {"agree": 2, "disagree": 0, "too_close_to_tell": 1}, "mean_difference": 0.177, "mean_absolute_difference_as_percent_of_the_mean_size": 10.4, "mean_absolute_difference_in_changes_between_members_as_percent_of_their_mean_size": 20.0}, "rev-vdW-DF2 against r²SCAN+rVV10": {"on_each_member's_sign": {"agree": 3, "disagree": 0}, "on_each_pair's_order": {"agree": 3, "disagree": 0}, "mean_difference": -0.0533, "mean_absolute_difference_as_percent_of_the_mean_size": 3.1, "mean_absolute_difference_in_changes_between_members_as_percent_of_their_mean_size": 11.1}, "CCSD(T) on a cluster against r²SCAN+rVV10": {"on_each_member's_sign": {"agree": 3, "disagree": 0}, "on_each_pair's_order": {"agree": 2, "disagree": 0, "too_close_to_tell": 1}, "mean_difference": 0.277, "mean_absolute_difference_as_percent_of_the_mean_size": 16.3, "mean_absolute_difference_in_changes_between_members_as_percent_of_their_mean_size": 28.9}, "RPBE against r²SCAN+rVV10": {"on_each_member's_sign": {"agree": 3, "disagree": 0}, "on_each_pair's_order": {"agree": 3, "disagree": 0}, "mean_difference": 0.2, "mean_absolute_difference_as_percent_of_the_mean_size": 11.8, "mean_absolute_difference_in_changes_between_members_as_percent_of_their_mean_size": 48.9}, "ωB97M-V on a cluster against r²SCAN+rVV10": {"on_each_member's_sign": {"agree": 3, "disagree": 0}, "on_each_pair's_order": {"agree": 2, "disagree": 1}, "mean_difference": 0.207, "mean_absolute_difference_as_percent_of_the_mean_size": 12.2, "mean_absolute_difference_in_changes_between_members_as_percent_of_their_mean_size": 40.0}}}, {"quantity": "the largest rise on the whole way from the reactants to the products, any desorption included, in eV", "methods_and_checks": [{"for": ["HBr"], "about": "Plane-wave PAW DFT on slabs in VASP 6.6.1, with no zero-point terms. A learned potential proposed the structures, r²SCAN+rVV10 converged them, and any other method is a single point on those. Where 17 saddles from the same search were set against experiments, mostly for small molecules on silicon and metals, r²SCAN+rVV10's energy from the gas was off by 0.38 eV on average (70% of their mean size), and too low in 16. Against seven measured activation energies of eliminations from silanes, halodisilanes and germanes in the gas, r²SCAN+rVV10 with zero-point terms was off by 0.18 eV on average (8%), and missed our mark on the changes between like reactions (0.28 eV off, or about 100% of their mean size). On those molecules ωB97M-V (7%) and CCSD(T) (5%) met our marks. The highest step of one atom's removal didn't predict the measured activation energies of eight whole etches of Si and SiO₂, and missed our mark. Three of those, all by halogens or their atoms, had a stage for which no path to a stable product was found, and the other five were off by 0.8 eV on average (about 80%). These checks, and any counts of repeated searches, are from calculations in our DFT code, another code. The quickest 26 of 28 steps that were searched afresh in both codes had the same sort of outcome, though in one a search found only a part of the path. Their r²SCAN+rVV10 barriers and other energies differed by a mean 0.018 eV (under 2%), and by at most 0.05 eV but for two reaction energies (0.13 and 0.28 eV), whose searches probably found different products. The other 2 weren't compared. RPBE has no dispersion term, so can put a state that dispersion binds, as it does a large adsorbed molecule, far too high. The methods' agreement is therefore also counted without it."}, {"for": ["HCl", "HF", "H₂O"], "about": "Plane-wave PAW DFT on slabs in VASP 6.6.1, with no zero-point terms. A learned potential proposed the structures, r²SCAN+rVV10 converged them, and any other method is a single point on those. Where 17 saddles from the same search were set against experiments, mostly for small molecules on silicon and metals, r²SCAN+rVV10's energy from the gas was off by 0.38 eV on average (70% of their mean size), and too low in 16. Against seven measured activation energies of eliminations from silanes, halodisilanes and germanes in the gas, r²SCAN+rVV10 with zero-point terms was off by 0.18 eV on average (8%), and missed our mark on the changes between like reactions (0.28 eV off, or about 100% of their mean size). On those molecules ωB97M-V (7%) and CCSD(T) (5%) met our marks. The highest step of one atom's removal didn't predict the measured activation energies of eight whole etches of Si and SiO₂, and missed our mark. Three of those, all by halogens or their atoms, had a stage for which no path to a stable product was found, and the other five were off by 0.8 eV on average (about 80%). These checks, and any counts of repeated searches, are from calculations in our DFT code, another code. The quickest 26 of 28 steps that were searched afresh in both codes had the same sort of outcome, though in one a search found only a part of the path. Their r²SCAN+rVV10 barriers and other energies differed by a mean 0.018 eV (under 2%), and by at most 0.05 eV but for two reaction energies (0.13 and 0.28 eV), whose searches probably found different products. The other 2 weren't compared. RPBE has no dispersion term, so can put a state that dispersion binds, as it does a large adsorbed molecule, far too high. The methods' agreement is therefore also counted without it. A value “on a cluster” is a hybrid's on the slab, corrected to the named method on a cluster that is cut from it, and so isn't independent of that hybrid's."}], "members": [{"member": "HBr", "note": "No path was found."}, {"member": "HCl", "note": "Its own record lists a doubt. Its path starts with one bond already parted, for which no saddle was located. In its adsorbed state a proton is shared or has passed to a base.", "r²SCAN+rVV10": 1.44, "CCSD(T) on a cluster": 1.68, "HSE06-D3(BJ)": 1.62, "rev-vdW-DF2": 1.39, "RPBE": 1.64, "ωB97M-V on a cluster": 1.71}, {"member": "HF", "note": "Its own record lists a doubt.", "r²SCAN+rVV10": 1.77, "CCSD(T) on a cluster": 2.13, "HSE06-D3(BJ)": 1.99, "rev-vdW-DF2": 1.69, "RPBE": 1.86, "ωB97M-V on a cluster": 2.03}, {"member": "H₂O", "note": "Its own record lists a doubt.", "r²SCAN+rVV10": 1.89, "CCSD(T) on a cluster": 2.12, "HSE06-D3(BJ)": 2.02, "rev-vdW-DF2": 1.86, "RPBE": 2.2, "ωB97M-V on a cluster": 1.98}], "agreement": {"margin": 0.03, "all methods but CCSD(T) on a cluster and RPBE and ωB97M-V on a cluster": {"on_each_member's_sign": {"agree": 3, "disagree": 0}, "on_each_pair's_order": {"agree": 2, "disagree": 0, "too_close_to_tell": 1}}, "all methods": {"on_each_member's_sign": {"agree": 3, "disagree": 0}, "on_each_pair's_order": {"agree": 2, "disagree": 1}}, "HSE06-D3(BJ) against r²SCAN+rVV10": {"on_each_member's_sign": {"agree": 3, "disagree": 0}, "on_each_pair's_order": {"agree": 2, "disagree": 0, "too_close_to_tell": 1}, "mean_difference": 0.177, "mean_absolute_difference_as_percent_of_the_mean_size": 10.4, "mean_absolute_difference_in_changes_between_members_as_percent_of_their_mean_size": 20.0}, "rev-vdW-DF2 against r²SCAN+rVV10": {"on_each_member's_sign": {"agree": 3, "disagree": 0}, "on_each_pair's_order": {"agree": 3, "disagree": 0}, "mean_difference": -0.0533, "mean_absolute_difference_as_percent_of_the_mean_size": 3.1, "mean_absolute_difference_in_changes_between_members_as_percent_of_their_mean_size": 11.1}, "CCSD(T) on a cluster against r²SCAN+rVV10": {"on_each_member's_sign": {"agree": 3, "disagree": 0}, "on_each_pair's_order": {"agree": 2, "disagree": 0, "too_close_to_tell": 1}, "mean_difference": 0.277, "mean_absolute_difference_as_percent_of_the_mean_size": 16.3, "mean_absolute_difference_in_changes_between_members_as_percent_of_their_mean_size": 28.9}, "RPBE against r²SCAN+rVV10": {"on_each_member's_sign": {"agree": 3, "disagree": 0}, "on_each_pair's_order": {"agree": 3, "disagree": 0}, "mean_difference": 0.2, "mean_absolute_difference_as_percent_of_the_mean_size": 11.8, "mean_absolute_difference_in_changes_between_members_as_percent_of_their_mean_size": 48.9}, "ωB97M-V on a cluster against r²SCAN+rVV10": {"on_each_member's_sign": {"agree": 3, "disagree": 0}, "on_each_pair's_order": {"agree": 2, "disagree": 1}, "mean_difference": 0.207, "mean_absolute_difference_as_percent_of_the_mean_size": 12.2, "mean_absolute_difference_in_changes_between_members_as_percent_of_their_mean_size": 40.0}}}, {"quantity": "the saddle's energy from the gas, in eV", "methods_and_checks": [{"for": ["HBr"], "about": "Plane-wave PAW DFT on slabs in VASP 6.6.1, with no zero-point terms. A learned potential proposed the structures, r²SCAN+rVV10 converged them, and any other method is a single point on those. Where 17 saddles from the same search were set against experiments, mostly for small molecules on silicon and metals, r²SCAN+rVV10's energy from the gas was off by 0.38 eV on average (70% of their mean size), and too low in 16. Against seven measured activation energies of eliminations from silanes, halodisilanes and germanes in the gas, r²SCAN+rVV10 with zero-point terms was off by 0.18 eV on average (8%), and missed our mark on the changes between like reactions (0.28 eV off, or about 100% of their mean size). On those molecules ωB97M-V (7%) and CCSD(T) (5%) met our marks. The highest step of one atom's removal didn't predict the measured activation energies of eight whole etches of Si and SiO₂, and missed our mark. Three of those, all by halogens or their atoms, had a stage for which no path to a stable product was found, and the other five were off by 0.8 eV on average (about 80%). These checks, and any counts of repeated searches, are from calculations in our DFT code, another code. The quickest 26 of 28 steps that were searched afresh in both codes had the same sort of outcome, though in one a search found only a part of the path. Their r²SCAN+rVV10 barriers and other energies differed by a mean 0.018 eV (under 2%), and by at most 0.05 eV but for two reaction energies (0.13 and 0.28 eV), whose searches probably found different products. The other 2 weren't compared. RPBE has no dispersion term, so can put a state that dispersion binds, as it does a large adsorbed molecule, far too high. The methods' agreement is therefore also counted without it."}, {"for": ["HCl", "HF", "H₂O"], "about": "Plane-wave PAW DFT on slabs in VASP 6.6.1, with no zero-point terms. A learned potential proposed the structures, r²SCAN+rVV10 converged them, and any other method is a single point on those. Where 17 saddles from the same search were set against experiments, mostly for small molecules on silicon and metals, r²SCAN+rVV10's energy from the gas was off by 0.38 eV on average (70% of their mean size), and too low in 16. Against seven measured activation energies of eliminations from silanes, halodisilanes and germanes in the gas, r²SCAN+rVV10 with zero-point terms was off by 0.18 eV on average (8%), and missed our mark on the changes between like reactions (0.28 eV off, or about 100% of their mean size). On those molecules ωB97M-V (7%) and CCSD(T) (5%) met our marks. The highest step of one atom's removal didn't predict the measured activation energies of eight whole etches of Si and SiO₂, and missed our mark. Three of those, all by halogens or their atoms, had a stage for which no path to a stable product was found, and the other five were off by 0.8 eV on average (about 80%). These checks, and any counts of repeated searches, are from calculations in our DFT code, another code. The quickest 26 of 28 steps that were searched afresh in both codes had the same sort of outcome, though in one a search found only a part of the path. Their r²SCAN+rVV10 barriers and other energies differed by a mean 0.018 eV (under 2%), and by at most 0.05 eV but for two reaction energies (0.13 and 0.28 eV), whose searches probably found different products. The other 2 weren't compared. RPBE has no dispersion term, so can put a state that dispersion binds, as it does a large adsorbed molecule, far too high. The methods' agreement is therefore also counted without it. A value “on a cluster” is a hybrid's on the slab, corrected to the named method on a cluster that is cut from it, and so isn't independent of that hybrid's."}], "members": [{"member": "HBr", "note": "No path was found."}, {"member": "HCl", "note": "Its own record lists a doubt. Its path starts with one bond already parted, for which no saddle was located. In its adsorbed state a proton is shared or has passed to a base.", "r²SCAN+rVV10": 0.87, "CCSD(T) on a cluster": 1.36, "HSE06-D3(BJ)": 1.09, "rev-vdW-DF2": 0.83, "RPBE": 1.6, "ωB97M-V on a cluster": 1.33}, {"member": "HF", "note": "Its own record lists a doubt.", "r²SCAN+rVV10": 0.95, "CCSD(T) on a cluster": 1.46, "HSE06-D3(BJ)": 1.25, "rev-vdW-DF2": 0.91, "RPBE": 1.46, "ωB97M-V on a cluster": 1.32}, {"member": "H₂O", "note": "Its own record lists a doubt.", "r²SCAN+rVV10": 1.05, "CCSD(T) on a cluster": 1.38, "HSE06-D3(BJ)": 1.22, "rev-vdW-DF2": 1.05, "RPBE": 1.82, "ωB97M-V on a cluster": 1.23}], "agreement": {"margin": 0.03, "all methods but CCSD(T) on a cluster and RPBE and ωB97M-V on a cluster": {"on_each_member's_sign": {"agree": 3, "disagree": 0}, "on_each_pair's_order": {"agree": 2, "disagree": 0, "too_close_to_tell": 1}}, "all methods": {"on_each_member's_sign": {"agree": 3, "disagree": 0}, "on_each_pair's_order": {"agree": 0, "disagree": 3}}, "HSE06-D3(BJ) against r²SCAN+rVV10": {"on_each_member's_sign": {"agree": 3, "disagree": 0}, "on_each_pair's_order": {"agree": 2, "disagree": 0, "too_close_to_tell": 1}, "mean_difference": 0.23, "mean_absolute_difference_as_percent_of_the_mean_size": 24.0, "mean_absolute_difference_in_changes_between_members_as_percent_of_their_mean_size": 72.2}, "rev-vdW-DF2 against r²SCAN+rVV10": {"on_each_member's_sign": {"agree": 3, "disagree": 0}, "on_each_pair's_order": {"agree": 3, "disagree": 0}, "mean_difference": -0.0267, "mean_absolute_difference_as_percent_of_the_mean_size": 2.8, "mean_absolute_difference_in_changes_between_members_as_percent_of_their_mean_size": 22.2}, "CCSD(T) on a cluster against r²SCAN+rVV10": {"on_each_member's_sign": {"agree": 3, "disagree": 0}, "on_each_pair's_order": {"agree": 1, "disagree": 1, "too_close_to_tell": 1}, "mean_difference": 0.443, "mean_absolute_difference_as_percent_of_the_mean_size": 46.3, "mean_absolute_difference_in_changes_between_members_as_percent_of_their_mean_size": 100.0}, "RPBE against r²SCAN+rVV10": {"on_each_member's_sign": {"agree": 3, "disagree": 0}, "on_each_pair's_order": {"agree": 2, "disagree": 1}, "mean_difference": 0.67, "mean_absolute_difference_as_percent_of_the_mean_size": 70.0, "mean_absolute_difference_in_changes_between_members_as_percent_of_their_mean_size": 144.4}, "ωB97M-V on a cluster against r²SCAN+rVV10": {"on_each_member's_sign": {"agree": 3, "disagree": 0}, "on_each_pair's_order": {"agree": 0, "disagree": 2, "too_close_to_tell": 1}, "mean_difference": 0.337, "mean_absolute_difference_as_percent_of_the_mean_size": 35.2, "mean_absolute_difference_in_changes_between_members_as_percent_of_their_mean_size": 155.6}}}, {"quantity": "the reaction energy, in eV", "methods_and_checks": [{"for": ["HBr"], "about": "Plane-wave PAW DFT on slabs in VASP 6.6.1, with no zero-point terms. A learned potential proposed the structures, r²SCAN+rVV10 converged them, and any other method is a single point on those. Where 17 saddles from the same search were set against experiments, mostly for small molecules on silicon and metals, r²SCAN+rVV10's energy from the gas was off by 0.38 eV on average (70% of their mean size), and too low in 16. Against seven measured activation energies of eliminations from silanes, halodisilanes and germanes in the gas, r²SCAN+rVV10 with zero-point terms was off by 0.18 eV on average (8%), and missed our mark on the changes between like reactions (0.28 eV off, or about 100% of their mean size). On those molecules ωB97M-V (7%) and CCSD(T) (5%) met our marks. The highest step of one atom's removal didn't predict the measured activation energies of eight whole etches of Si and SiO₂, and missed our mark. Three of those, all by halogens or their atoms, had a stage for which no path to a stable product was found, and the other five were off by 0.8 eV on average (about 80%). These checks, and any counts of repeated searches, are from calculations in our DFT code, another code. The quickest 26 of 28 steps that were searched afresh in both codes had the same sort of outcome, though in one a search found only a part of the path. Their r²SCAN+rVV10 barriers and other energies differed by a mean 0.018 eV (under 2%), and by at most 0.05 eV but for two reaction energies (0.13 and 0.28 eV), whose searches probably found different products. The other 2 weren't compared. RPBE has no dispersion term, so can put a state that dispersion binds, as it does a large adsorbed molecule, far too high. The methods' agreement is therefore also counted without it."}, {"for": ["HCl", "HF", "H₂O"], "about": "Plane-wave PAW DFT on slabs in VASP 6.6.1, with no zero-point terms. A learned potential proposed the structures, r²SCAN+rVV10 converged them, and any other method is a single point on those. Where 17 saddles from the same search were set against experiments, mostly for small molecules on silicon and metals, r²SCAN+rVV10's energy from the gas was off by 0.38 eV on average (70% of their mean size), and too low in 16. Against seven measured activation energies of eliminations from silanes, halodisilanes and germanes in the gas, r²SCAN+rVV10 with zero-point terms was off by 0.18 eV on average (8%), and missed our mark on the changes between like reactions (0.28 eV off, or about 100% of their mean size). On those molecules ωB97M-V (7%) and CCSD(T) (5%) met our marks. The highest step of one atom's removal didn't predict the measured activation energies of eight whole etches of Si and SiO₂, and missed our mark. Three of those, all by halogens or their atoms, had a stage for which no path to a stable product was found, and the other five were off by 0.8 eV on average (about 80%). These checks, and any counts of repeated searches, are from calculations in our DFT code, another code. The quickest 26 of 28 steps that were searched afresh in both codes had the same sort of outcome, though in one a search found only a part of the path. Their r²SCAN+rVV10 barriers and other energies differed by a mean 0.018 eV (under 2%), and by at most 0.05 eV but for two reaction energies (0.13 and 0.28 eV), whose searches probably found different products. The other 2 weren't compared. RPBE has no dispersion term, so can put a state that dispersion binds, as it does a large adsorbed molecule, far too high. The methods' agreement is therefore also counted without it. A value “on a cluster” is a hybrid's on the slab, corrected to the named method on a cluster that is cut from it, and so isn't independent of that hybrid's."}], "members": [{"member": "HBr", "note": "Its own record lists a doubt.", "r²SCAN+rVV10": -0.42, "HSE06-D3(BJ)": -0.37, "rev-vdW-DF2": -0.39, "RPBE": 0.52}, {"member": "HCl", "note": "Its own record lists a doubt. In its adsorbed state a proton is shared or has passed to a base. It's to the lowest product found. The path's own is -0.20 eV in r²SCAN+rVV10.", "r²SCAN+rVV10": -0.42, "HSE06-D3(BJ)": -0.32, "rev-vdW-DF2": -0.37, "RPBE": 0.47}, {"member": "HF", "note": "Its own record lists a doubt.", "r²SCAN+rVV10": -0.82, "CCSD(T) on a cluster": -0.68, "HSE06-D3(BJ)": -0.57, "rev-vdW-DF2": -0.68, "RPBE": -0.08, "ωB97M-V on a cluster": -0.81}, {"member": "H₂O", "note": "Its own record lists a doubt.", "r²SCAN+rVV10": -0.52, "CCSD(T) on a cluster": -0.41, "HSE06-D3(BJ)": -0.32, "rev-vdW-DF2": -0.43, "RPBE": 0.34, "ωB97M-V on a cluster": -0.53}], "agreement": {"margin": 0.03, "all methods but RPBE and CCSD(T) on a cluster and ωB97M-V on a cluster": {"on_each_member's_sign": {"agree": 4, "disagree": 0}, "on_each_pair's_order": {"agree": 3, "disagree": 1, "too_close_to_tell": 2}}, "all methods": {"on_each_member's_sign": {"agree": 1, "disagree": 3}, "on_each_pair's_order": {"agree": 3, "disagree": 2, "too_close_to_tell": 1}}, "HSE06-D3(BJ) against r²SCAN+rVV10": {"on_each_member's_sign": {"agree": 4, "disagree": 0}, "on_each_pair's_order": {"agree": 3, "disagree": 1, "too_close_to_tell": 2}, "mean_difference": 0.15, "mean_absolute_difference_as_percent_of_the_mean_size": 27.5, "mean_absolute_difference_in_changes_between_members_as_percent_of_their_mean_size": 53.8}, "rev-vdW-DF2 against r²SCAN+rVV10": {"on_each_member's_sign": {"agree": 4, "disagree": 0}, "on_each_pair's_order": {"agree": 5, "disagree": 0, "too_close_to_tell": 1}, "mean_difference": 0.0775, "mean_absolute_difference_as_percent_of_the_mean_size": 14.2, "mean_absolute_difference_in_changes_between_members_as_percent_of_their_mean_size": 28.5}, "RPBE against r²SCAN+rVV10": {"on_each_member's_sign": {"agree": 1, "disagree": 3}, "on_each_pair's_order": {"agree": 5, "disagree": 0, "too_close_to_tell": 1}, "mean_difference": 0.857, "mean_absolute_difference_as_percent_of_the_mean_size": 157.3, "mean_absolute_difference_in_changes_between_members_as_percent_of_their_mean_size": 48.5}, "CCSD(T) on a cluster against r²SCAN+rVV10": {"on_each_member's_sign": {"agree": 2, "disagree": 0}, "on_each_pair's_order": {"agree": 1, "disagree": 0}, "mean_difference": 0.125, "mean_absolute_difference_as_percent_of_the_mean_size": 18.7, "mean_absolute_difference_in_changes_between_members_as_percent_of_their_mean_size": 10.0}, "ωB97M-V on a cluster against r²SCAN+rVV10": {"on_each_member's_sign": {"agree": 2, "disagree": 0}, "on_each_pair's_order": {"agree": 1, "disagree": 0}, "mean_difference": 0.0, "mean_absolute_difference_as_percent_of_the_mean_size": 1.5, "mean_absolute_difference_in_changes_between_members_as_percent_of_their_mean_size": 6.7}}}, {"quantity": "the adsorption energy, in eV", "methods_and_checks": ["Plane-wave PAW DFT on slabs in VASP 6.6.1, with no zero-point terms. A learned potential proposed the structures, r²SCAN+rVV10 converged them, and any other method is a single point on those. Where 17 saddles from the same search were set against experiments, mostly for small molecules on silicon and metals, r²SCAN+rVV10's energy from the gas was off by 0.38 eV on average (70% of their mean size), and too low in 16. Against seven measured activation energies of eliminations from silanes, halodisilanes and germanes in the gas, r²SCAN+rVV10 with zero-point terms was off by 0.18 eV on average (8%), and missed our mark on the changes between like reactions (0.28 eV off, or about 100% of their mean size). On those molecules ωB97M-V (7%) and CCSD(T) (5%) met our marks. The highest step of one atom's removal didn't predict the measured activation energies of eight whole etches of Si and SiO₂, and missed our mark. Three of those, all by halogens or their atoms, had a stage for which no path to a stable product was found, and the other five were off by 0.8 eV on average (about 80%). These checks, and any counts of repeated searches, are from calculations in our DFT code, another code. The quickest 26 of 28 steps that were searched afresh in both codes had the same sort of outcome, though in one a search found only a part of the path. Their r²SCAN+rVV10 barriers and other energies differed by a mean 0.018 eV (under 2%), and by at most 0.05 eV but for two reaction energies (0.13 and 0.28 eV), whose searches probably found different products. The other 2 weren't compared. RPBE has no dispersion term, so can put a state that dispersion binds, as it does a large adsorbed molecule, far too high. The methods' agreement is therefore also counted without it. A value “on a cluster” is a hybrid's on the slab, corrected to the named method on a cluster that is cut from it, and so isn't independent of that hybrid's."], "members": [{"member": "HCl", "note": "Its own record lists a doubt. Its path starts with one bond already parted, for which no saddle was located. In its adsorbed state a proton is shared or has passed to a base.", "r²SCAN+rVV10": -0.57, "CCSD(T) on a cluster": -0.31, "HSE06-D3(BJ)": -0.53, "rev-vdW-DF2": -0.56, "RPBE": -0.03, "ωB97M-V on a cluster": -0.38}, {"member": "HF", "note": "Its own record lists a doubt.", "r²SCAN+rVV10": -0.82, "CCSD(T) on a cluster": -0.67, "HSE06-D3(BJ)": -0.74, "rev-vdW-DF2": -0.78, "RPBE": -0.4, "ωB97M-V on a cluster": -0.71}, {"member": "H₂O", "note": "Its own record lists a doubt.", "r²SCAN+rVV10": -0.84, "CCSD(T) on a cluster": -0.75, "HSE06-D3(BJ)": -0.8, "rev-vdW-DF2": -0.81, "RPBE": -0.38, "ωB97M-V on a cluster": -0.75}], "agreement": {"margin": 0.03, "all methods but CCSD(T) on a cluster and RPBE and ωB97M-V on a cluster": {"on_each_member's_sign": {"agree": 3, "disagree": 0}, "on_each_pair's_order": {"agree": 2, "disagree": 0, "too_close_to_tell": 1}}, "all methods": {"on_each_member's_sign": {"agree": 2, "disagree": 0, "too_close_to_tell": 1}, "on_each_pair's_order": {"agree": 2, "disagree": 0, "too_close_to_tell": 1}}, "HSE06-D3(BJ) against r²SCAN+rVV10": {"on_each_member's_sign": {"agree": 3, "disagree": 0}, "on_each_pair's_order": {"agree": 2, "disagree": 0, "too_close_to_tell": 1}, "mean_difference": 0.0533, "mean_absolute_difference_as_percent_of_the_mean_size": 7.2, "mean_absolute_difference_in_changes_between_members_as_percent_of_their_mean_size": 14.8}, "rev-vdW-DF2 against r²SCAN+rVV10": {"on_each_member's_sign": {"agree": 3, "disagree": 0}, "on_each_pair's_order": {"agree": 2, "disagree": 0, "too_close_to_tell": 1}, "mean_difference": 0.0267, "mean_absolute_difference_as_percent_of_the_mean_size": 3.6, "mean_absolute_difference_in_changes_between_members_as_percent_of_their_mean_size": 11.1}, "CCSD(T) on a cluster against r²SCAN+rVV10": {"on_each_member's_sign": {"agree": 3, "disagree": 0}, "on_each_pair's_order": {"agree": 2, "disagree": 0, "too_close_to_tell": 1}, "mean_difference": 0.167, "mean_absolute_difference_as_percent_of_the_mean_size": 22.4, "mean_absolute_difference_in_changes_between_members_as_percent_of_their_mean_size": 63.0}, "RPBE against r²SCAN+rVV10": {"on_each_member's_sign": {"agree": 2, "disagree": 0, "too_close_to_tell": 1}, "on_each_pair's_order": {"agree": 2, "disagree": 0, "too_close_to_tell": 1}, "mean_difference": 0.473, "mean_absolute_difference_as_percent_of_the_mean_size": 63.7, "mean_absolute_difference_in_changes_between_members_as_percent_of_their_mean_size": 44.4}, "ωB97M-V on a cluster against r²SCAN+rVV10": {"on_each_member's_sign": {"agree": 3, "disagree": 0}, "on_each_pair's_order": {"agree": 2, "disagree": 0, "too_close_to_tell": 1}, "mean_difference": 0.13, "mean_absolute_difference_as_percent_of_the_mean_size": 17.5, "mean_absolute_difference_in_changes_between_members_as_percent_of_their_mean_size": 37.0}}}]}